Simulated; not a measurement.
{"formula": "LaNiO3", "space_group": "R-3c", "property": "Raman spectrum", "method": {"name": "harmonic modes at Γ, from force constants by displacements in r²SCAN+U", "program": "The DFT code, with our own scripts for the modes and their symmetries", "known_error": "In our tests on 8 metals, half of 23 measured Raman lines were met within 2.1%, but three were 13 to 15% off."}, "notes": ["Only a few kinds of bond are examined in naming a mode's motion, so it may also stretch others.", "The lines' areas aren't calculated.", "Scattering by magnons is left out.", "The k-points can move a metal's low modes far: in our tests a denser mesh raised one by half in one metal, and made a large imaginary one real in another.", "The remaining notes are on the crystal's structure and ground state.", "r²SCAN+U can choose the wrong magnetic order, or give one to a crystal that really has none."], "caution": "Some of these results are doubtful; see the notes after them.", "structure": {"cell": {"a": 5.484, "c": 13.116}, "sites": [["La", "6a", 0, 0, 0.25], ["Ni", "6b", 0, 0, 0], ["O", "18e", 0.446, 0, 0.25]], "relaxed_in": "r²SCAN+U (U = 2.4 eV on Ni)", "starting_structure": "a measured one from the Crystallography Open Database"}, "values": {"lines_allowed_by_symmetry": 5, "strongest_line_cm-1": null, "strongest_line_percent_of_area": null, "strongest_line_efficiency_1e-9_per_cm_per_sr": null, "total_efficiency_1e-9_per_cm_per_sr": null, "lines": [{"frequency_cm-1": 65, "symmetry": "Eg", "kinetic_energy_and_motion": "O 86%"}, {"frequency_cm-1": 162, "symmetry": "Eg", "kinetic_energy_and_motion": "La 86%"}, {"frequency_cm-1": 247, "symmetry": "A1g", "kinetic_energy_and_motion": "O 100%"}, {"frequency_cm-1": 375, "symmetry": "Eg", "kinetic_energy_and_motion": "O 100%; stretches Ni–O"}, {"frequency_cm-1": 406, "symmetry": "Eg", "kinetic_energy_and_motion": "O 100%"}], "optical_modes_by_where_symmetry_allows_them": {"Raman": "A1g + 4Eg", "infrared": "3A2u + 5Eu", "neither Raman nor infrared": "2A1u + 3A2g"}}, "ground_state": {"method": "r²SCAN+U", "program": "dft", "energy_above_hull_meV_per_atom": 0, "magnetic_order": "ferromagnetic"}, "notes_on_the_results": {"notes": ["In r²SCAN+U the crystal has no gap, so any laser would be in resonance.", "A separate calculation of its harmonic spectrum, by frozen waves, found no imaginary mode at its own wavevectors.", "The remaining notes are on the crystal's structure and ground state.", "The Ni ions lie on a symmetry axis and, by a rough count from the net moment, may have their d level partly filled, and no run started from a Jahn–Teller distortion that alternates from ion to ion. So r²SCAN+U could have missed a gap that needs such a distortion, or an order of the orbitals or charges.", "The crystal comes out as a metal with its U, which suits insulators: a U favours moments, and an order of charges or orbitals that would open a gap can be missed."]}, "run_times": {"this_property": ["r²SCAN+U finite-difference Γ-point phonons with their ground state (10 atoms, 9×9×9 k-mesh, spin-polarised): 8.4 min on 16 vCPUs (AMD EPYC)."]}}